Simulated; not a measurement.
{"formula": "AgInSe2", "space_group": "I-42d", "property": "a calculation that gave no result", "of": "the electronic permittivity and Born charges in a chosen functional, on the same structure", "method": {"name": "the electrons' response, starting from the crystal as relaxed in r²SCAN+rVV10", "program": "our DFT code", "settings": {"functional": "pbesol"}, "in_general": "Perturbation theory in the chosen functional, with no U, gives the electrons' response to a uniform field, with local fields and exchange and correlation. The structure and magnetic order stay the ground state's, so a difference between functionals is the electrons' alone. Against about 20 crystals' measurements, the mean permittivity in PBEsol was typically 10% high, in r²SCAN 4% high and in HSE06 2% off, more at narrow gaps. Our DFT code, or in a repeat VASP, gives the permittivity and the Born charges, and our own scripts impose the crystal's symmetry and the charges' sum rule, and take square roots for the indices."}, "notes": ["Its times may leave out other runs that it had begun."], "structure": {"cell": {"a": 6.124, "c": 11.774}, "sites": [["Ag", "4a", 0, 0, 0], ["In", "4b", 0, 0, 0.5], ["Se", "8d", 0.2556, 0.25, 0.125]], "relaxed_in": "r²SCAN+rVV10", "starting_structure": "a measured one from the Crystallography Open Database"}, "notes_on_the_results": {"notes": ["It stopped with an error."]}, "run_times": {"this_calculation": ["Our DFT code, PBEsol single point (8 atoms, 200 k-points): 13 s on 4 vCPUs (Intel Xeon).", "Our DFT code, PBEsol DFPT permittivity and Born charges with their ground state, stopped by an error (8 atoms, 200 k-points): 16 s on 16 vCPUs (AMD EPYC).", "Together these used 5.1 vCPU-minutes."]}}